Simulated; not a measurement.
{"formula": "BaSc2Sb2", "space_group": "I4/mmm", "property": "orbital make-up of the electronic states", "method": {"name": "r²SCAN+rVV10, with Löwdin's projections of the states", "program": "our DFT code", "known_error": "In our tests on 61 crystals, our DFT code and VASP agreed within 0.05 eV on a centre and 1 point on a share nine times in ten, but another choice of orbitals often changes a share by 10 to 60% of itself, and typically moves a centre by 0.1 eV, or by 0.3 for an early metal's d and 0.7 for a metal's p."}, "notes": ["Our DFT code projects the states on free atoms' orbitals, made orthogonal by Löwdin's method, and our own script averages over energy, so counts and shares are approximate.", "A shell's centre is the mean energy of the middle 80% of its filled states, over all its element's atoms, and its marks are the means around their 10% and 90% points. Its count includes its share of the bonds, so a formally empty shell has one too.", "Energies are from the Fermi level, and states are counted down to −17 eV. A shell may have gaps between its marks, so its centre is a mean and needn't be a level. Weight in a distant band can pull a mark far out, and the centre too.", "Densities of states are of both spins, and are converged to about 5%, except beside narrow peaks and in dips. Those at the Fermi level are averaged over about 0.1 eV, so beside a steep edge they take in its tail.", "The rest of the states lies in shells that aren't named, such as most elements' outer s, or in no orbital, as between the atoms. Most metals' empty p shells aren't projected on, so their neighbours' counts and shares take in part of that weight.", "The empty d shell of Ba is projected on for the shares, and not for the counts.", "The d shells of Ba and Sc are wide enough to take in part of the neighbours' states, so their weight in the filled states and at the Fermi level can be too high.", "These states are calculated without spin–orbit coupling, which would split Ba 5p and Sb 5p.", "The remaining notes are on the crystal's structure and ground state.", "r²SCAN+rVV10 can give a metal moments that are too large, or that the real one lacks, and can choose the wrong order."], "caution": "The crystal's structure or ground state is in some doubt; see the notes after the results.", "values": {"filled_shells": {"Ba 5p": {"electrons_per_atom": 6.0, "centre_eV": -14.39, "lower_mark_eV": -14.5, "upper_mark_eV": -14.3}, "Sc 3d": {"electrons_per_atom": 1.9, "centre_eV": -1.69, "lower_mark_eV": -5.1, "upper_mark_eV": -0.2}, "Sb 5s": {"electrons_per_atom": 1.7, "centre_eV": -9.56, "lower_mark_eV": -10.0, "upper_mark_eV": -7.9}, "Sb 5p": {"electrons_per_atom": 4.3, "centre_eV": -2.74, "lower_mark_eV": -4.0, "upper_mark_eV": -1.7}}, "states_at_the_fermi_level_per_eV_per_atom": 0.53, "mean_states_per_eV_per_atom_in_ranges_from_the_fermi_level": {"−1.5 to 0 eV": 0.34, "−0.3 to 0 eV": 0.45, "0 to 0.3 eV": 0.6, "0 to 1.5 eV": 0.83}, "shares_at_the_fermi_level_percent": {"Sc 3d": 68, "Ba 5d": 16, "Sb 5p": 7, "Sb 5s": 1, "the rest": 9}, "states_at_the_fermi_level_per_eV_per_atom_of_its_element": {"Ba 5d": 0.41, "Sc 3d": 0.91, "Sb 5s": 0.01, "Sb 5p": 0.094}}, "structure": {"cell": {"a": 4.631, "c": 14.446}, "sites": [["Ba", "2a", 0, 0, 0], ["Sc", "4d", 0, 0.5, 0.25], ["Sb", "4e", 0, 0, 0.3726]], "relaxed_in": "r²SCAN+rVV10", "starting_structure": "a calculated one from the Alexandria database"}, "ground_state": {"method": "r²SCAN+rVV10", "program": "our DFT code", "energy_above_hull_meV_per_atom": 67, "magnetic_order": "ferromagnetic", "kind_of_order_is_decided_in_this_method": false}, "notes_on_the_results": {"notes": ["Within 1.5 eV of the Fermi level the density of states, per eV and atom and averaged over about 0.1 eV, is highest (1.23) at +0.70 eV. Within 1.5 eV of the Fermi level it is lowest (0.13) at −1.00 eV.", "The remaining notes are on the crystal's structure and ground state.", "The magnetic order is undecided, since the lowest states are too close to rank with confidence."]}, "run_times": {"this_property": ["Our DFT code, r²SCAN+rVV10 single point with density of states, 2 runs (5 atoms, 8×8×8 k-mesh, 15×15×15 k-mesh for the density of states, spin-polarised): 25 to 31 s each on 16 vCPUs (AMD EPYC).", "Of these, the runs added for the analysis of the shells (methods run: r²SCAN+rVV10) used 8.3 vCPU-minutes.", "Of these, the runs added for the analysis of the Fermi level (methods run: r²SCAN+rVV10) used 6.7 vCPU-minutes.", "A calculation may also rest on runs that weren't added for it."]}}